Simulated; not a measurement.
{"formula": "MnRh3Zn3", "space_group": "R-3m", "property": "electric field gradients and quadrupole couplings", "method": {"name": "r²SCAN", "program": "dft", "known_error": "In our tests on 74 crystals, none a known magnet or with a U, 83 quadrupole couplings lay typically 10% from the measured ones, but small ones can be far off, and in four salts with nearly degenerate d orbitals Fe's Mössbauer splittings were mostly 1.6 to 3 times too large."}, "notes": ["The gradients are for atoms at rest. Vzz is the tensor's principal value of largest size. A coupling is the size of eQVzz/h, for the isotope's tabulated quadrupole moment Q (Stone, IAEA, INDC(NDS)-0833, 2021).", "The gradients are those of the magnetic state, whose order, uneven filling of the orbitals or slight distortion can give a site a gradient or an asymmetry that the structure's symmetry forbids. Where it makes a site's atoms differ, the largest is given. An NQR line leaves out the hyperfine field of that order, which would split it.", "The remaining notes are on the crystal's structure and ground state.", "r²SCAN can give a metal moments that are too large, or that the real one lacks, and can choose the wrong order."], "caution": "Some of these results are doubtful; see the notes after them.", "values": {"sites": {"Mn": {"Vzz_1e21_V_per_m2": 6.22, "asymmetry": 0.0, "Vzz_axis": "along c", "isotope": "55Mn", "quadrupole_coupling_size_MHz": 49.6, "highest_NQR_line_MHz": 14.9}, "Rh": {"Vzz_1e21_V_per_m2": 5.92, "asymmetry": 0.15}, "Zn": {"Vzz_1e21_V_per_m2": 7.75, "asymmetry": 0.07, "isotope": "67Zn", "quadrupole_coupling_size_MHz": 22.9, "highest_NQR_line_MHz": 6.85}}}, "structure": {"cell": {"a": 8.414, "c": 5.102}, "sites": [["Mn", "3a", 0, 0, 0], ["Rh", "9d", 0.5, 0, 0.5], ["Zn", "9e", 0.5, 0, 0]], "relaxed_in": "r²SCAN", "starting_structure": "a calculated one from the Alexandria database"}, "ground_state": {"method": "r²SCAN", "program": "dft", "energy_above_hull_meV_per_atom": 66, "magnetic_order": "ferromagnetic"}, "notes_on_the_results": {"notes": ["By Löwdin's projections, Mn's d orbitals hold 5.44 electrons, and dxy + dx²−y² − (dxz + dyz)/2 − dz² is +0.06, with z along the axis of Vzz. These counts move charge from anions to cations, so they compare only between sites with like neighbours, and to about 0.03 electron. A positive imbalance makes Vzz more positive, but uneven p orbitals, which aren't counted, often outweigh it.", "At Rh and Zn, a coarser mesh of k-points may change the gradient by up to a quarter, or by 0.04 × 10²¹ V/m² where it is small."]}, "run_times": {"this_property": ["r²SCAN single point with electric field gradients, 2 runs (7 atoms, spin-polarised): 17 s (13×13×13 k-mesh) and 58 s (16×16×16 k-mesh) on 16 vCPUs.", "r²SCAN single point (7 atoms, 864 k-points, spin-polarised): 76 s on 4 vCPUs (Intel Xeon).", "Together these used 25 vCPU-minutes."]}}